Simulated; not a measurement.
{"formula": "K3TlNp2S6", "space_group": "C2/m", "property": "orbital make-up of the electronic states", "method": {"name": "r²SCAN+rVV10, with Löwdin's projections of the states", "program": "our DFT code", "known_error": "In our tests on 61 crystals, our DFT code and VASP agreed within 0.05 eV on a centre and 1 point on a share nine times in ten, but another choice of orbitals often changes a share by 10 to 60% of itself, and typically moves a centre by 0.1 eV, or by 0.3 for an early metal's d and 0.7 for a metal's p."}, "notes": ["Our DFT code projects the states on free atoms' orbitals, made orthogonal by Löwdin's method, and our own script averages over energy, so counts and shares are approximate.", "A shell's centre is the mean energy of the middle 80% of its filled states, over all its element's atoms, and its marks are the means around their 10% and 90% points. Its count includes its share of the bonds, so a formally empty shell has one too.", "Energies are from the valence-band top, and states are counted down to −12 eV, or −17 for K 3p, Tl 6s, Tl 6p, Np 6d and S 3p. A shell may have gaps between its marks, so its centre is a mean and needn't be a level. Weight in a distant band can pull a mark far out, and the centre too.", "In reality the 5f states of Np are much changed by spin–orbit coupling and by correlation, which are left out, so their figures are only a rough guide.", "The shares of the highest filled and the lowest empty state are means over any states that are degenerate with them. Those within 0.3 eV can differ, since a flatter band nearby can outweigh that state.", "The rest of the states lies in shells that aren't named, such as most elements' outer s, or in no orbital, as between the atoms. Most metals' empty p shells aren't projected on, so their neighbours' counts and shares take in part of that weight.", "The d shell of Np is wide enough to take in part of the neighbours' states, so its weight in the filled states can be too high.", "These states are calculated without spin–orbit coupling, which would split Tl 6p.", "The remaining notes are on the crystal's structure and ground state.", "A partly filled 5f shell has several states in r²SCAN, and a calculation can end in one that is up to 0.1 eV per atom above the lowest, with another gap and another ranking of the magnetic orders.", "The ground state's moments on neptunium are the spins alone, without the orbital moments that spin–orbit coupling brings. The real moments on neptunium, and their order, may be quite different, or they may vanish.", "r²SCAN puts the filled 5f levels of neptunium too high and the empty ones too low, so the real gap may be much wider than r²SCAN's.", "r²SCAN+rVV10 can choose the wrong magnetic order, or give one to a crystal that really has none."], "values": {"filled_shells": {"K 3p": {"electrons_per_atom": 6.0, "centre_eV": -13.66, "lower_mark_eV": -14.0, "upper_mark_eV": -12.9}, "Tl 6s": {"electrons_per_atom": 1.9, "centre_eV": -3.83, "lower_mark_eV": -5.3, "upper_mark_eV": -0.3}, "Tl 6p": {"electrons_per_atom": 1.0, "centre_eV": null, "lower_mark_eV": null, "upper_mark_eV": -1.4}, "Np 6d": {"electrons_per_atom": 2.3, "centre_eV": null, "lower_mark_eV": null, "upper_mark_eV": -1.5}, "Np 5f": {"electrons_per_atom": 3.9, "centre_eV": -1.16, "lower_mark_eV": -2.3, "upper_mark_eV": -0.6}, "S 3p": {"electrons_per_atom": 4.7, "centre_eV": -2.27, "lower_mark_eV": -3.6, "upper_mark_eV": -1.1}}, "shares_within_0.3_eV_of_the_valence_band_top_percent": {"S 3p": 51, "Tl 6s": 19, "Np 5f": 17, "Np 6d": 8, "the rest": 5}, "shares_within_0.3_eV_of_the_conduction_band_bottom_percent": {"Np 5f": 84, "S 3p": 8, "Np 6d": 4, "Tl 6p": 1, "the rest": 3}, "shares_of_the_highest_filled_state_percent": {"S 3p": 55, "Tl 6s": 19, "Np 5f": 13, "Np 6d": 7, "the rest": 6}, "shares_of_the_lowest_empty_state_percent": {"Np 5f": 87, "Np 6d": 6, "S 3p": 4, "Tl 6p": 1, "the rest": 2}}, "structure": {"cell": {"a": 18.527, "b": 4.124, "c": 8.832, "beta": 103.34}, "sites": [["K", "2a", 0, 0, 0], ["K", "4i", 0.3488, 0, 0.6591], ["Tl", "2c", 0, 0, 0.5], ["Np", "4i", 0.3306, 0, 0.1648], ["S", "4i", 0.176, 0, 0.6366], ["S", "4i", 0.1776, 0, 0.0552], ["S", "4i", 0.4717, 0, 0.2323]], "relaxed_in": "r²SCAN+rVV10", "starting_structure": "a calculated one from the Alexandria database"}, "ground_state": {"method": "r²SCAN+rVV10", "program": "our DFT code", "energy_above_hull_meV_per_atom": 33, "magnetic_order": "antiferromagnetic"}, "notes_on_the_results": {"notes": ["Part of Tl 6p lies far down, among the s bands, which pull its lower mark down to −11.8 eV, and can pull its centre too, which comes out at −3.92 eV, so neither is given as a value.", "Part of Np 6d lies far down, among the s bands, which pull its lower mark down to −12.2 eV, and can pull its centre too, which comes out at −4.29 eV, so neither is given as a value.", "The highest energy at which K 3p holds most of the states is −12.93 eV, and the next band begins 0.05 eV above that."]}, "run_times": {"this_property": ["Our DFT code, r²SCAN+rVV10 single point with density of states (24 atoms, 4×4×4 k-mesh, 294-point k-mesh for the density of states, spin-polarised): 6.9 min on 16 vCPUs (AMD EPYC)."]}}